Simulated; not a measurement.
{"fragment": "Co(acac)2", "formula": "CoC10H14O4", "covered_by": "CH3*, 6 in the cell, or 4.0 a nm²", "abbreviations": {"acac": "acetylacetonate, C5H7O2"}, "face": "CoSi₂(111)", "about": "Part of a network of reactions for the thermal atomic layer deposition of CoSi2 on itself. The slab was cut from the crystal at rev-vdW-DF2's lattice (a = 5.349 Å), and is 10.7 Å thick, with its lowest 50% of atoms held and Si outermost. In rev-vdW-DF2 it had the lowest surface energy of 18 endings of 9 low-index faces that aren't polar, each in its smallest cell, at chemical potentials midway between those of the film's equilibria with its two neighbouring solids. In rev-vdW-DF2's tests of this slab with Cl, CO and an adatom, a finer k-mesh than the energies' moved an energy of adsorption by up to 0.02 eV (1.6%), a wider cell (where the site was the same) by 0.01 eV (1.2%), and more held layers by 0.09 eV (7.5%), where the percentages are of those energies' mean size.", "method": "Plane-wave PAW DFT in our DFT code. rev-vdW-DF2 made the structures and vibrations, from starts that learned potentials proposed, and r²SCAN+rVV10, optB88-vdW and RPBE are single points on those structures. optB88-vdW is close kin to rev-vdW-DF2, so their agreement shows little. RPBE has no dispersion, so it binds large fragments too weakly, to the slab and to each other. A star marks what is adsorbed. Energies are electronic, with no zero-point energy unless they say so. PET-MAD ran with D3 dispersion. The slab is Co48Si96, with its lowest 72 atoms held, in a cell of 1.49 nm² by 30 Å, with a dipole correction. Its k-mesh is 2×2 shifted for structures and 3×3 shifted for energies, which are extrapolated from a Gaussian smearing of 0.2 eV. Each energy had a search for lower electronic states. rev-vdW-DF2's also tested for a magnet, and the other methods have spin only where it found one. In a bond or a structure the slab's atoms are marked (s) and the layer's (l), and z is from the slab's highest atom under the layer alone. Atoms count as bonded within 1.22 times the sum of their covalent radii plus 0.1 Å, and hollows of different stacking aren't told apart. Wavenumbers are with the slab held still, so by the reduced mass the stretch of a bond to one of its atoms is too low, by up to about half where that atom is much the lighter. The layer is held still too, so the stretch of a heavy atom's bond to one of its light atoms can be several times too low. The layer's copies are spectators, and whatever the equation names is added to them. Every structure has that same count, which stay whole on the slab but are arranged anew, and its energy is taken against the layer alone, as its own search arranged it, which needn't be the lowest way. What is added can squeeze the spectators into the rest of a small cell, which can cost more than on a wide face at this coverage. Only a metal atom that is added, bare or in a complex, may bond to spectators, and not if one of its ligands is their like. Any other bond to one counts as another species, and so as another step. Whether such a layer would form, or last at a process's temperature, isn't tested here.", "the_layer_alone_in_rev-vdW-DF2": {"copies_by_their_bonds": {"C to 1 Si": 6}}, "known_errors": ["Against 9 binding energies of H, O and small molecules on Ru, Rh and Ir, derived from measurements, the mean absolute error was 0.33 eV (29% of the mean size) in rev-vdW-DF2, 0.49 (43%) in r²SCAN+rVV10, 0.33 (29%) in optB88-vdW and 0.29 (25%) in RPBE. In rev-vdW-DF2, all of them were too strong. RPBE's error is mostly that of NH₃ and two alkanes, which it binds too weakly or not at all. In rev-vdW-DF2, 7 differences between them of over 0.2 eV (0.61 on average) were 25% off, and 100% had the right sign. So rev-vdW-DF2 missed our pass mark (0.2 eV and 25%, with differences under 50% off and 85% right in sign). Trends between faces are barely tested. No measured case had a halogen, a precursor or a large ligand, or was on Mo or a compound.", "In all 26 whole reactions that were checked against tabulated enthalpies (of metal halides, carbonyls and RuO₄), all four methods put the way from the gaseous precursor to the film too far uphill, by a mean 1.6 to 1.9 eV a molecule (47% to 57% of the mean size). Their spread doesn't show this error, and how it's shared among the steps is unknown.", "That check is of clean faces. Among spectators only two values were checked, water's binding among O on Ru and CO's barrier to burning among O on Rh (with 0.44 of a layer, against the measured 0.5), and the mean absolute error was 0.18 eV (20% of the mean size) in rev-vdW-DF2, 0.33 (37%) in r²SCAN+rVV10, 0.18 (21%) in optB88-vdW and 0.27 (30%) in RPBE. These are too few for a pass.", "A lower arrangement may exist. A fragment that is no step's reactant has seldom had such a start.", "Of 161 random states and tops on covered faces, a search twice as long from another seed found one lower by over 0.1 eV for 29 (18%), by 1.12 eV at most, and only a higher one for 25. It found one for 1 of the 2 that had none.", "In 14 random cases with no spin in the narrower cells, VASP's r²SCAN+rVV10 gave the saddles' heights over their two ends within 0.008 eV of this program's on average (1.0% of their mean size), and 0.04 eV at worst."], "search": "The learned potential PET-MAD relaxed 56 starts, and then 32 changes to the lowest. The starts brought the free molecule down onto the layer or into a hole in it, or took its poses from the clean face, so a lower form may lie behind a barrier. Another learned potential relaxed the lowest again. DFT relaxed 5 of the proposed structures. The given state is from one that was taken from the path of a step.", "reaction": "Co(acac)2(g) → Co(acac)2*", "its_energy_eV": {"covered": {"rev-vdW-DF2": -1.77, "r²SCAN+rVV10": -2.56, "optB88-vdW": -1.72, "RPBE": 1.18, "range": "3.74 eV, 207% of their mean size (0.84 eV without RPBE)", "signs": "differ, but only by RPBE's"}, "clean": {"rev-vdW-DF2": -1.98, "r²SCAN+rVV10": -2.17, "optB88-vdW": -1.99, "RPBE": 0.68}}, "rise_from_the_clean_face_eV": {"rev-vdW-DF2": 0.21, "r²SCAN+rVV10": -0.4, "optB88-vdW": 0.28, "RPBE": 0.5, "range": "0.90 eV, 259% of their mean size (0.68 eV without RPBE)", "signs": "differ"}, "entrance": "PET-MAD pressed the molecule through the layer onto the slab and lifted it off in several ways, and DFT relaxed only the highest point of the lowest one or two, with the height of its centre held and springs that keep its bonds from stretching far, which can raise it. A point whose layer then moved by over 0.8 Å is passed over, so the easiest way in may be lower. It lay 3.4 Å from the slab, and at -0.63 eV against the free molecule in rev-vdW-DF2. So no clear barrier over the gas was seen, but the potential may hide one further in. The layer moved by up to 0.5 Å in that relaxation, so a point further in may lie higher.", "in_rev-vdW-DF2": {"bonded": "Co to 1 Co and 2 Si; C to 1 Co and 1 Si; O to 1 Si (×3); C to 1 Si", "bonded_on_the_clean_face": "Co to 1 Si; C to 1 Si (×2); O to 1 Co and 1 Si", "bonds_to_the_slab_Å": {"Co1–Si(s)": [2.25, 2.82], "Co1–Co(s)": [2.56], "C6–Co(s)": [2.06], "C6–Si(s)": [2.43], "O7–Si(s)": [1.74], "C8–Si(s)": [2.03], "O21–Si(s)": [1.71], "O29–Si(s)": [1.81]}, "own_bonds_Å": {"C2–C6": 1.52, "Co1–O7": 2.09, "C6–O7": 1.5, "C6–C8": 1.54, "C8–C10": 1.47, "C10–C11": 1.5, "Co1–O15": 1.93, "C10–O15": 1.26, "C16–C20": 1.5, "C20–O21": 1.32, "C20–C22": 1.4, "C22–C24": 1.4, "C24–C25": 1.49, "Co1–O29": 2.07, "C24–O29": 1.36}, "bader_charge_e": -2.46, "bader_charges_e": {"Co1": 0.62, "C2": 0.03, "C6": 0.2, "O7": -1.26, "C8": -0.48, "C10": 0.82, "C11": 0.01, "O15": -1.12, "C16": 0.02, "C20": 0.64, "O21": -1.38, "C22": -0.01, "C24": 0.53, "C25": 0.03, "O29": -1.33}, "work_function_eV": {"the_layer_alone": 4.39, "with_it": 3.45}, "moment_of_the_cell_μB": 1.33, "wavenumbers_cm-1": "59 72 92 96 109 111 125 134 150 153 167 171 179 186 190 204 204 227 250 256 274 299 304 318 356 362 407 443 448 475 495 526 559 592 603 618 677 700 814 820 865 921 929 956 976 977 996 998 999 1009 1020 1046 1090 1139 1167 1221 1297 1311 1331 1337 1341 1350 1357 1407 1411 1412 1414 1419 1427 1430 1443 1502 1510 2881 2916 2923 2931 2960 2965 2968 2975 2998 3029 3033 3037 3050 3081", "to_the_nearest_spectators_Å": ["H3–H(l) 2.05", "H9–H(l) 2.18", "H14–H(l) 2.23"], "structure_Å": "Co1 0.00 0.00 1.42; C2 2.60 3.23 2.45; H3 2.10 4.16 2.16; H4 3.68 3.44 2.54; H5 2.22 2.93 3.45; C6 2.33 2.12 1.45; O7 0.85 1.90 1.51; C8 3.14 0.87 1.85; H9 4.09 1.21 2.28; C10 2.54 -0.10 2.77; C11 3.37 -0.61 3.91; H12 2.99 -1.57 4.28; H13 3.33 0.13 4.73; H14 4.43 -0.71 3.63; O15 1.34 -0.51 2.71; C16 -2.84 -3.98 3.58; H17 -3.30 -4.76 2.96; H18 -3.44 -3.81 4.48; H19 -1.85 -4.37 3.90; C20 -2.65 -2.73 2.78; O21 -2.26 -2.90 1.53; C22 -2.75 -1.46 3.36; H23 -3.04 -1.47 4.41; C24 -2.51 -0.19 2.84; C25 -2.67 1.03 3.69; H26 -2.96 0.78 4.71; H27 -1.73 1.61 3.72; H28 -3.43 1.70 3.26; O29 -2.07 0.06 1.58; Co(s) -0.52 0.43 -1.05; Si(s) 0.58 -1.44 -0.21; Si(s) 0.50 2.30 -0.14; Co(s) 2.75 2.42 -0.55; Si(s) 3.74 0.33 -0.01; Si(s) -2.65 -3.28 -0.09; Si(s) -2.69 0.34 -0.10; H(l) 0.31 5.16 2.32; H(l) 5.93 2.38 2.20; H(l) 6.10 -1.28 2.25"}, "notes": ["Each method takes the free molecule at its own lowest spin, with 1 unpaired electron in rev-vdW-DF2, but 3 in r²SCAN+rVV10. On the surface they all began from rev-vdW-DF2's spin, so one that favours another may bind it too weakly, by up to several tenths of an eV.", "Co(acac)2* is bound differently on the clean face (Co to 1 Si; C to 1 Si (×2); O to 1 Co and 1 Si), so the two faces' values are of unlike states."], "doubts": ["Some of these results are doubtful; see the notes after them."], "notes_on_the_results": {"doubts": ["Co(acac)2*, with the layer, moves an atom of the slab by about 0.92 Å, so it doesn't simply lie on the face as that was cut."]}, "run_times": ["a search for a fragment's layers with the learned potential PET-MAD (224 atoms): 6,232 s on 16 vCPUs (AMD EPYC).", "anneals by molecular dynamics, and relaxations with a learned potential, and not DFT (168 atoms): 100 s on one shared H100.", "relaxations with a learned potential, and not DFT, 2 runs (168 to 197 atoms): 1 to 2 s each on one shared H100.", "rev-vdW-DF2 relaxation of a slab in our DFT code, 10 runs (168 to 197 atoms): 196 to 3,399 s each on 16 vCPUs (AMD EPYC, AMD EPYC 9755, Intel Xeon).", "rev-vdW-DF2 single point on a slab in our DFT code, with a search for lower electronic states, 4 runs (168 atoms): 64 to 915 s each on 16 vCPUs (AMD EPYC, Intel Xeon).", "a search for a fragment's poses with the learned potential PET-MAD (173 atoms): 4,195 s on 16 vCPUs (AMD EPYC).", "a search for a fragment's poses among spectators with the learned potential PET-MAD (197 atoms): 3,134 s on 16 vCPUs (AMD EPYC).", "r²SCAN+rVV10 single point on a slab in our DFT code, with a search for lower electronic states, 2 runs (168 atoms): 384 to 525 s each on 16 vCPUs (AMD EPYC, Intel Xeon).", "optB88-vdW single point on a slab in our DFT code, with a search for lower electronic states, 2 runs (168 atoms): 92 to 108 s each on 16 vCPUs (AMD EPYC).", "RPBE single point on a slab in our DFT code, with a search for lower electronic states, 2 runs (168 atoms): 70 to 178 s each on 16 vCPUs (AMD EPYC, Intel Xeon).", "rev-vdW-DF2 single point on a slab in our DFT code, with a search for lower electronic states, 3 runs (168 to 197 atoms): 356 to 910 s each on 32 vCPUs (AMD EPYC, AMD EPYC 9755).", "rev-vdW-DF2 force constants of an adsorbate by finite differences in our DFT code, 5 runs (197 atoms): 3,846 to 4,508 s each on 16 vCPUs (AMD EPYC 9755).", "r²SCAN+rVV10 single point on a slab in our DFT code, with a search for lower electronic states, 2 runs (197 atoms): 1,615 to 2,133 s each on 32 vCPUs (AMD EPYC, AMD EPYC 9755).", "optB88-vdW single point on a slab in our DFT code, with a search for lower electronic states, 2 runs (197 atoms): 513 to 1,144 s each on 32 vCPUs (AMD EPYC, AMD EPYC 9755).", "RPBE single point on a slab in our DFT code, with a search for lower electronic states, 2 runs (197 atoms): 372 to 880 s each on 32 vCPUs (AMD EPYC, AMD EPYC 9755).", "rev-vdW-DF2 relaxation with a molecule's height held in our DFT code, with the learned potential PET-MAD choosing the steps, 2 runs (197 atoms): 2,125 to 2,932 s each on 16 vCPUs (Intel Xeon).", "a run of our DFT code that needed more memory (168 atoms): 365 s on 16 vCPUs (Intel Xeon)."]}